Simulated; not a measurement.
{"formula": "Zr2Co4P3", "space_group": "P-62m", "property": "Bader charges", "method": {"name": "r²SCAN, with Bader's analysis of the density", "program": "our DFT code", "known_error": "In our tests on over 100 crystals, our DFT code's and VASP's mean charges of an element differed by 0.01 e in the median, and by about 0.3 e at most, in perchlorates, where our DFT code's match a calculation with all the electrons."}, "notes": ["Sites are numbered by element in the order of the structure's list, and are given only where an element's atoms differ by 0.05 e or more.", "A Bader charge is not an oxidation state: in a salt it's usually smaller, and in an alloy it also counts how the atoms share the space.", "Our own script averages the atoms' charges, and gives any maximum of the density on a bond between two like atoms of a non-metal or metalloid to those atoms.", "Electrons between the atoms, as in an electride, count as an atom's unless the density has a maximum there.", "The remaining notes are on the crystal's structure and ground state.", "r²SCAN can give a metal moments that are too large, or that the real one lacks, and can choose the wrong order."], "caution": "The crystal's structure or ground state is in some doubt; see the notes after the results.", "structure": {"cell": {"a": 12.015, "c": 3.653}, "sites": [["Zr", "2c", "1/3", "2/3", 0], ["Zr", "3f", 0.4423, 0, 0], ["Zr", "3g", 0.8242, 0, 0.5], ["Co", "1a", 0, 0, 0], ["Co", "3g", 0.2772, 0, 0.5], ["Co", "6j", 0.1805, 0.373, 0], ["Co", "6k", 0.1261, 0.6439, 0.5], ["P", "3f", 0.1759, 0, 0], ["P", "3f", 0.6541, 0, 0], ["P", "6k", 0.1743, 0.4807, 0.5]], "relaxed_in": "r²SCAN", "starting_structure": "a calculated one from the Materials Project"}, "values": {"mean_charges_e": {"Zr": 1.71, "Co": -0.13, "P": -0.97}, "charges_of_unlike_sites_e": {"Zr1": 1.73, "Zr2": 1.65, "Zr3": 1.75, "Co1": -0.66, "Co2": -0.11, "Co3": -0.06, "Co4": -0.11, "P1": -0.89, "P2": -0.96, "P3": -1.02}, "mean_basin_volumes_Å3": {"Zr": 12.4, "Co": 11.2, "P": 14.9}}, "ground_state": {"method": "r²SCAN", "program": "our DFT code", "energy_above_hull_meV_per_atom": 0, "magnetic_order": "ferromagnetic", "kind_of_order_is_decided_in_this_method": false}, "notes_on_the_results": {"notes": ["The remaining notes are on the crystal's structure and ground state.", "The magnetic order is undecided, since the lowest states are too close to rank with confidence."]}, "run_times": {"this_property": ["Our DFT code, r²SCAN single point with Bader charges (36 atoms, 224 k-points, spin-polarised): 4.6 min on 16 vCPUs (AMD EPYC)."]}}